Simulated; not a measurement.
{"material": "A free film of α-PbO₂-type (Pbcn) GeO2 with (100) faces, 6 layers of cations thick, at its crystal's own lattice, with 1 × (H2O taken up) on each face of the cell", "series": ["A free film of α-PbO₂-type (Pbcn) GeO2 with (100) faces, 6 layers of cations thick, at its crystal's own lattice, with both faces ended alike. What changes is the ending.", "A free film of a compound in the phase α-PbO₂-type (Pbcn) with (100) faces, 6 layers of cations thick, at its crystal's own lattice, with 1 × (H2O taken up) on each face of the cell. What changes is the compound.", "A free film of α-PbO₂-type (Pbcn) GeO2 with (100) faces, 6 layers of cations thick, at its crystal's own lattice, with n × (H2O taken up) on each face of the cell. What changes is the number n."], "method": "Plane-wave PAW DFT in VASP 6.6.1, with static nuclei and a 600 eV cutoff, on a neutral periodic film of Ge12O26H4 with 14 Å of vacuum and a dipole correction. It was cut from the crystal's r²SCAN+rVV10 structure (indexed on a cell of 4.305, 5.324 and 4.773 Å at 90.0°, 90.0° and 90.0°), with a face of 4.773 × 5.324 Å at 90.0°. Energies are on a 2×3 k-mesh that is shifted off Γ. Levels are on a 4×4 one with Γ, which can miss a band's edge, and so are HSE06's energies, as differences from r²SCAN+rVV10's. One-shot HSE06 is HSE06's energy and levels on r²SCAN+rVV10's orbitals, without self-consistency. There is no vibrational energy, substrate or electrode. The learned potential PET-MAD, with an electrostatic term of ours, relaxed 620 arrangements of a face on 2 cuts of the crystal, with the inside held, and then 56 whole films. It also relaxed 1 start made from the forms that like films take at another thickness or strain, in a smaller cell or in a like compound. With steps from PET-MAD, r²SCAN+rVV10 relaxed 3 structures, and this is the lowest that keeps the phase. The others ended +0.01 and +1.37 eV from it. No larger cell was searched, and no other phase unless this film or a like one fell into it. Every atom was free, with no symmetry. The other functionals' values are single points on that structure and on its crystal's. By our own marks, a film keeps its phase if at most a twentieth of its middle layers' bonds break, as few are new, and as vectors they lie within 0.35 Å of the crystal's on average. A bond that moves by over 1.2 Å counts as broken.", "known_errors": ["r²SCAN+rVV10's adsorption energies of water, with no vibrations, against 10 heats measured on oxides' powders: 39% off on average (our mark is 25%), and 10 are too large in size; the changes between them are 59% off (mark 50%), and 26 of 33 go the right way. This missed our marks.", "r²SCAN+rVV10's adsorption energies of water and ammonia, with no vibrations, against 6 from thermal desorption off single faces of TiO2 and MgO: 24% off on average (our mark is 25%), and 5 are too large in size; the changes between them are 40% off (mark 50%), and 6 of 6 go the right way. This met our marks.", "r²SCAN+rVV10's surface energies with water, against 7 measured on powders: 62% off on average (our mark is 25%), and 0 are too large in size; the changes between them are 92% off (mark 50%), and 13 of 17 go the right way. This missed our marks.", "The crystals' ionisation energies in HSE06, one-shot or self-consistent, against 9 from photoemission on oxides and GaN: 7% off on average (our mark is 10%), and 3 are too large in size; the changes between them are 71% off (mark 50%), and 24 of 27 go the right way. This missed our marks.", "A search with twice the effort, from another seed, found a lower form, by over 0.02 J/m², in 3 of 34 films with an ending or moved ions that keep their phase. The largest gain was 0.09 J/m², or 8% of their mean surface energy.", "The records give the forms so found, but a film with no such start may have missed as much.", "With hydrogen on the faces, the levels depend on which of several nearly tied arrangements is lowest. In 33 of our first 94 watered films with several forms, those within 0.1 eV of each other differed by over 0.5 eV in the vacuum's step, and by up to 1.9 eV, or 30% of an ionisation energy.", "In PBEsol, Quantum ESPRESSO's energies for each area differ from VASP's by 1.1% on average, in 82 of our bare films.", "On average over the 15 of our bare GeO2 films that had both, one-shot HSE06 differs from self-consistent HSE06 by 0.5% in the energy for each area, +0.01 eV (+0.1%) in the ionisation energy and -0.02 eV (-0.6%) in the gap."], "doubts": ["It was cut through a plane of cations, which left at least one face grooved or stepped, with its outer plane only partly filled. Its layers here are equal groups of cations in order of their heights as cut, and one may span two planes."], "thickness_at_the_crystal's_density_nm": 1.29, "r²SCAN+rVV10_phase": "Of the 42 bonds that its middle has as cut, it has broken 0, and it has made 0 new. As vectors they lie 0.01 Å from the crystal's. The coordination there is 5.9. So it keeps its phase.", "energies": {"about": "The film's energy over that of its crystal and the gases, for the area of its two faces, so it's their mean. The cell takes up 2 H2O, as free molecules at 0 K.", "surface_energy_J_per_m2": {"r²SCAN+rVV10": 0.261, "r²SCAN": 0.06, "PBEsol": -0.008, "LDA": 0.05, "one-shot HSE06": -0.067, "spread_as_percent_of_the_main_value": 126}, "the_compound's_usual_phase": "rutile (P4₂/mnm)", "the_film's_energy_over_that_phase's_crystal_and_the_gases_meV_per_cation": {"r²SCAN+rVV10": 168.6, "r²SCAN": 124.5, "PBEsol": 95.8, "LDA": 104.5, "one-shot HSE06": 97.3}, "its_own_crystal's_part_of_that_meV_per_cation": {"r²SCAN+rVV10": 99.7, "r²SCAN": 108.8, "PBEsol": 98.0, "LDA": 91.3, "one-shot HSE06": 115.0}, "coverage": "3.94 × (H2O taken up) per nm²", "energy_of_the_change_from_the_bare_film_eV": {"for": "each (H2O taken up)", "r²SCAN+rVV10": -2.921, "r²SCAN": -2.782, "PBEsol": -2.602, "LDA": -2.961, "one-shot HSE06": -2.711, "methods_agree_on_the_sign": "yes"}}, "r²SCAN+rVV10_stress": {"about": "The film's stress beyond its crystal's, as the mean of its two faces. It's positive where a face would shrink, and x is along the cell's first axis.", "surface_stress_N_per_m": {"xx": -2.19, "yy": -2.45, "xy": -0.36}}, "levels_eV": {"the_top's_vacuum_over_the_bottom's": {"r²SCAN+rVV10": 0.0, "r²SCAN": 0.0, "PBEsol": 0.0, "LDA": 0.0}, "about_the_edges": "Against the vacuum beside each face. The film's own edges are its last filled and first empty levels, wherever in the film they lie. The crystal's edges are those of the bulk, placed by the mean potential at the middle layers' cations, so they leave out surface states and confinement.", "the_film's_own_edges": {"r²SCAN+rVV10": {"top": {"ionisation_energy": 7.62, "electron_affinity": 4.31}, "bottom": {"ionisation_energy": 7.61, "electron_affinity": 4.3}, "gap": 3.31}, "one-shot HSE06": {"top": {"ionisation_energy": 8.49, "electron_affinity": 3.99}, "bottom": {"ionisation_energy": 8.49, "electron_affinity": 3.98}, "gap": 4.5}}, "the_crystal's_edges": {"r²SCAN+rVV10": {"top": {"ionisation_energy": 7.62, "electron_affinity": 4.84}, "bottom": {"ionisation_energy": 7.61, "electron_affinity": 4.83}, "gap": 2.78}, "one-shot HSE06": {"top": {"ionisation_energy": 8.46, "electron_affinity": 4.52}, "bottom": {"ionisation_energy": 8.45, "electron_affinity": 4.51}, "gap": 3.94}}, "change_in_the_crystal's_ionisation_energy_from_the_bare_film_as_the_faces'_mean": {"r²SCAN+rVV10": -1.65, "one-shot HSE06": -1.65, "methods_agree_on_the_sign": "yes"}}, "r²SCAN+rVV10_structure": {"about": "Coordinations are Hoppe's effective ones, with their weighted bond lengths. An anion's charge is Bader's, with its hydrogens'. A face's anions are those down to 1.2 Å under its outer layer of cations.", "space_group_within_0.05_A": "P-1", "its_cut_leaves_two_like_faces": true, "the_crystal": {"coordination": 6.0, "bond_A": 1.89, "bader_charge_e": 2.59, "anions": ["8 O on 3 cations at 1.89 Å, -1.29 e"]}, "layers_of_cations_from_the_top": {"coordination": [4.9, 5.9, 5.9, 5.9, 5.9, 4.9], "bond_A": [1.83, 1.884, 1.889, 1.889, 1.884, 1.83], "bader_charge_e": [2.54, 2.58, 2.59, 2.59, 2.58, 2.54]}, "each_face's_anions_and_any_foreign_ones_inside": {"top": ["2 O on 2 cations at 1.77 Å, -1.27 e", "1 O on 3 cations at 1.87 Å, -1.29 e", "1 OH on 1 cation at 1.74 Å, -0.59 e", "1 OH on 2 cations at 1.91 Å, -0.62 e"], "bottom": ["2 O on 2 cations at 1.77 Å, -1.27 e", "1 O on 3 cations at 1.87 Å, -1.29 e", "1 OH on 1 cation at 1.74 Å, -0.59 e", "1 OH on 2 cations at 1.91 Å, -0.62 e"]}, "cell_A": [[4.773, 0.0, 0.0], [0.0, 5.324, 0.0], [0.0, 0.0, 30.3]], "fractional_positions": {"H": "0.0660 0.8158 0.7692; 0.6873 0.2414 0.6801; 0.3124 0.7590 0.3199; 0.9335 0.1846 0.2308", "O": "0.2552 0.8280 0.7583; 0.6086 0.8769 0.6835; 0.0940 0.1343 0.6823; 0.5721 0.3931 0.6761; 0.0739 0.6119 0.6756; 0.9159 0.3877 0.6094; 0.4159 0.6152 0.6094; 0.9220 0.8890 0.6044; 0.4226 0.1118 0.6043; 0.0796 0.1138 0.5381; 0.5798 0.8872 0.5380; 0.5788 0.3875 0.5331; 0.0788 0.6131 0.5330; 0.9208 0.3873 0.4670; 0.4208 0.6129 0.4669; 0.4199 0.1132 0.4620; 0.9200 0.8867 0.4619; 0.5770 0.8886 0.3957; 0.0777 0.1115 0.3956; 0.5838 0.3852 0.3907; 0.0838 0.6127 0.3906; 0.9258 0.3885 0.3244; 0.4276 0.6073 0.3239; 0.9057 0.8662 0.3177; 0.3911 0.1234 0.3165; 0.7443 0.1719 0.2418", "Ge": "0.2611 0.8653 0.7011; 0.7465 0.6611 0.6426; 0.2465 0.3408 0.6421; 0.7500 0.1581 0.5712; 0.2494 0.8427 0.5709; 0.7495 0.6577 0.5000; 0.2501 0.3427 0.5000; 0.7502 0.1577 0.4291; 0.2497 0.8423 0.4288; 0.7533 0.6595 0.3579; 0.2532 0.3393 0.3575; 0.7385 0.1351 0.2989"}}, "notes_on_the_results": {"doubts": ["It lies on another cut of the crystal than the one that breaks the fewest bonds, on which it ended higher or left its phase. Like films may lie on either cut, and a difference between them can be mainly due to that.", "The bare film that its change counts from lies on another cut of the crystal, so that change includes rearranging the film from one cut to the other."]}, "run_times": ["a crystal's r²SCAN+rVV10 relaxation in VASP, with steps from PET-MAD, 2 runs (6 to 12 atoms): 347 to 884 s each on 16 vCPUs (AMD EPYC).", "a search of the faces with the learned potential PET-MAD, 6 runs (36 to 42 atoms): 60 to 251 s each on 16 vCPUs (AMD EPYC, Intel Xeon).", "a film's r²SCAN+rVV10 relaxation in VASP, with steps from PET-MAD, 4 runs (36 to 42 atoms): 334 to 627 s each on 16 vCPUs (AMD EPYC, Intel Xeon).", "relaxations with the learned potential PET-MAD, 3 runs (42 atoms): 32 to 67 s each on 8 vCPUs (AMD EPYC, Intel Xeon).", "a film's single points in VASP, in r²SCAN+rVV10, r²SCAN, PBEsol and the LDA, with Bader's charges by critic2, 2 runs (36 to 42 atoms): 660 to 1,495 s each on 16 vCPUs (AMD EPYC).", "a film's one-shot HSE06 single point in VASP, after one in r²SCAN+rVV10, 2 runs (36 to 42 atoms): 1,287 to 1,679 s each on 16 vCPUs (AMD EPYC, Intel Xeon).", "a crystal's single points in VASP, in r²SCAN+rVV10, r²SCAN, PBEsol and the LDA, with Bader's charges by critic2 (12 atoms): 358 s on 8 vCPUs (Intel Xeon).", "a crystal's one-shot HSE06 single point in VASP, after one in r²SCAN+rVV10, 3 runs (6 to 12 atoms): 287 to 1,395 s each on 16 vCPUs (AMD EPYC, Intel Xeon).", "a crystal's single points in VASP, in r²SCAN+rVV10, r²SCAN, PBEsol and the LDA, with Bader's charges by critic2, 2 runs (6 to 12 atoms): 267 to 441 s each on 16 vCPUs (AMD EPYC).", "a molecule's r²SCAN+rVV10 relaxation in VASP, and its single points in the other functionals (3 atoms): 457 s on 16 vCPUs (AMD EPYC)."]}